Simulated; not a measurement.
{"formula": "MnNi3", "space_group": "Pmmn", "property": "relaxed structure and formation energy", "method": {"name": "r²SCAN", "program": "dft", "known_error": "On magnetic metals in our tests, it missed measured formation enthalpies by 0.08 eV per atom and volumes by 2% on average. Its competing phases and elements may have used any of our builds. Put on one zero, their energies agreed within 0.13 meV per atom in nine of ten, but about one magnetic run in fifty ended in another state."}, "notes": ["A learned potential took the relaxation's first steps, and DFT finished it. No distortion of lower symmetry was looked for, except any that an order of spins or orbitals brings, so the crystal may be unstable against one.", "The hull is built from a list of measured and predicted phases of these elements, in the same method. Most of those were relaxed by a learned potential and then loosely by DFT, which in a few left the potential's cell as it was.", "In our tests the cohesive energies of 22 transition metals missed by 0.4 eV per atom on average, and a compound carries its elements' errors in proportion.", "The states at the Fermi level are averaged over about 0.1 eV.", "A label such as Ni1 counts that element's sites, in the structure's order.", "The formation energy is relative to antiferromagnetic δ-Mn (lower in r²SCAN than its usual form) and ferromagnetic fcc Ni.", "r²SCAN can give a metal moments that are too large, or that the real one lacks, and can choose the wrong order."], "values": {"formation_energy_eV_per_atom": -0.131, "energy_above_hull_meV_per_atom": 72, "cohesive_energy_eV_per_atom": 4.43, "band_gap_eV": 0.0, "states_at_fermi_level_per_eV_per_atom": 0.74, "unenhanced_sommerfeld_coefficient_mJ_per_K2_per_mol_of_atoms": 1.74, "density_g_per_cm3": 8.52, "volume_Å3_per_atom": 11.25, "magnetic_order": "ferromagnetic", "kind_of_order_is_decided_in_this_method": true, "net_moment_μB_per_formula_unit": 5.65, "dimensions_of_bonding": 3, "is_polar": false, "nearest_neighbours_Å": {"Ni–Ni": 2.46, "Mn–Ni": 2.51}, "neighbours": {"Mn": "12 Ni at 2.51 to 2.55 Å [anticuboctahedron]", "Ni1": "8 Ni (2 at 2.46, 4 at 2.48 and 2 at 2.59 Å) and 4 Mn (2 at 2.53 and 2 at 2.55 Å) [anticuboctahedron]", "Ni2": "8 Ni at 2.46 to 2.59 Å and 4 Mn (1 at 2.51 and 3 at 2.52 Å) [anticuboctahedron]"}, "shortest_distances_of_other_pairs_Å": {"Mn–Mn": 3.55}, "lowest_mixture_of_other_formulas": [{"formula": "MnNi5", "space_group": "Cmmm", "share_of_atoms": 0.75, "formation_energy_eV_per_atom": -0.129, "structure_is_from": "Alexandria"}, {"formula": "MnNi", "space_group": "Pm-3m", "share_of_atoms": 0.25, "formation_energy_eV_per_atom": -0.292, "structure_is_from": "the Materials Project"}], "energy_above_that_mixture_meV_per_atom": 38}, "measured": ["Measured on Ni3Mn (ordered fcc, Pm-3m): band gap 0 eV (metallic, no gap).", "Measured on Ni3Mn (Pm-3m): saturation moment per atom 1.015 μB (ordered, annealed 3 weeks at 470 C, extrapolated to infinite field and 0 K, specific magnetization).", "Measured on Ni0.75Mn0.25 (Pm-3m): saturation moment per atom 1.02 μB (atomically ordered).", "Measured on MnNi3 (Pm-3m): volume 11.60 Å³/atom (diffraction)."], "structure": {"origin_choice": 2, "cell": {"a": 4.087, "b": 5.049, "c": 4.361}, "sites": [["Mn", "2a", 0.25, 0.25, 0.1646], ["Ni", "2b", 0.25, 0.75, 0.1842], ["Ni", "4e", 0.25, 0.0017, 0.6666]], "relaxed_in": "r²SCAN", "before_relaxation": {"source": "a calculated one from the Alexandria database", "space_group": "Pmmn", "origin_choice": 2, "cell": {"a": 4.104, "b": 5.09, "c": 4.385}, "sites": [["Mn", "2a", 0.25, 0.25, 0.1674], ["Ni", "2b", 0.25, 0.75, 0.1803], ["Ni", "4e", 0.25, 0.0021, 0.6677]]}}, "notes_on_the_results": {"notes": ["The crystal lies 72 meV per atom above another structure of this formula, a measured one (COD 1523338) in space group Pm-3m. That structure has a formation energy of −0.203 eV per atom and 11.2 Å³ per atom, and is listed with 4 atoms in its primitive cell. On its own mesh of k-points, that structure's gap is zero in r²SCAN."]}, "run_times": {"relaxation_and_ground_state": ["The learned potential PET-OMat, first guess at the structure, which DFT may not use (8 atoms): 10 s on 4 vCPUs (AMD EPYC).", "r²SCAN single point, 8 runs (8 atoms, spin-polarised): from 11 s (96 k-points) to 35 s (360 k-points, light settings) on 4 vCPUs (AMD EPYC), summing to 2.6 min.", "r²SCAN single point, 11 runs (spin-polarised): from 8 s (16 atoms, 180 k-points, light settings) to 43 s (32 atoms, 112 k-points, light settings) on 16 vCPUs, summing to 3.3 min.", "r²SCAN relaxation, 4 runs (spin-polarised): from 18 s (8 atoms, 420 k-points, 6 steps) to 32 s (16 atoms, 200 k-points, 5 steps) on 16 vCPUs (AMD EPYC), summing to 94 s.", "r²SCAN single point with band energies (8 atoms, 960 k-points, bands at 408 k-points, spin-polarised): 22 s on 16 vCPUs (AMD EPYC).", "Together these used 95 vCPU-minutes."]}}